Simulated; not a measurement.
{"formula": "MgAu6Ge2", "space_group": "C2/m", "property": "optical response and colour of a metal", "method": {"name": "r²SCAN", "program": "dft", "known_error": "In our tests on 21 metals, its reflectance near 633 nm missed the measured one by 4 percentage points in the median, but by 19 to 28 in copper, TiN and AuAl₂, and in an earlier test by 38 in VN."}, "notes": ["The spectrum is that of independent particles, without local fields or spin–orbit coupling. The free electrons' damping isn't calculated, but taken as 0.1 eV. The transitions between bands are smeared by 0.1 eV, and their lifetimes, which would smooth peaks and dips, are left out.", "A reflectance is a flat surface's at normal incidence, and the colour is that of its mirror reflection in daylight. They and ε are means over polarisations. The film is free-standing and has that mean ε, and the sunlight is AM1.5G. The sphere is far smaller than the wavelength, and a value for a range is a mean over photon energy.", "r²SCAN puts the filled d bands of Au too high, so any transitions from them begin too low, in a true metal by some tenths of an eV.", "The lowest plasmon is taken as the first energy at which ε₁ rises through zero with an ε₂ under 2, or under 5 if that zero is sharp. The strongest peak of energy loss can lie far higher. Over 8 eV ε₁ often grazes zero, so the plasmon can be many eV wide, and another zero could have counted. Its energy hasn't been tested against measurement."], "values": {"unscreened_plasma_energy_of_free_electrons_eV": 5.75, "least_unscreened_plasma_energy_over_polarisations_eV": 5.54, "polarisation_of_plasmon_and_onset": "none, as they are those of the mean ε", "lowest_plasmon_eV": 10.85, "interband_onset_eV": null, "reflectance_percent": {"450 nm": 60, "550 nm": 64, "633 nm": 66, "650 nm": 67}, "permittivity_at_633_nm": {"ε1": -11, "ε2": 18}, "interband_ε2": {"0.5 eV": 94, "0.75 eV": 57, "1 eV": 44, "1.25 eV": 35, "1.5 eV": 27, "2 eV": 18, "3 eV": 12, "5 eV": 5.2}, "plasmonic_quality_−ε1/ε2_at_633_nm": 0.63, "colour_CIELAB": {"L*": 84, "a*": 0, "b*": 4, "C*": 4}, "sunlight_absorbed_by_an_opaque_piece_percent": 30, "daylight_through_a_10_nm_film_percent": 24, "width_of_hyperbolic_range_eV": 0.0, "absorption_of_a_small_sphere_in_water_um2_per_um3": {"400 to 700 nm": 16, "700 to 1350 nm": 3.9}, "mean_interband_ε2_from_800_to_2500_nm": 48}, "structure": {"cell": {"a": 11.066, "b": 4.842, "c": 7.87, "beta": 127.18}, "sites": [["Mg", "2a", 0, 0, 0], ["Au", "4i", 0.1498, 0, 0.8182], ["Au", "4i", 0.325, 0, 0.3608], ["Au", "4i", 0.5373, 0, 0.8612], ["Ge", "4i", 0.1461, 0, 0.4748]], "relaxed_in": "r²SCAN", "starting_structure": "a calculated one from the Alexandria database"}, "ground_state": {"method": "r²SCAN", "program": "dft", "energy_above_hull_meV_per_atom": 126, "magnetic_order": "none"}, "notes_on_the_results": {"notes": ["The free electrons' plasma energy is 5.75 eV (6.0 along a, 5.7 along b and 5.5 perpendicular to the ab plane). With the transitions between bands, the lowest plasmon lies at 10.85 eV, where the mean ε₁ rises through zero and ε₂, with the free electrons' part, is 1.7.", "The mean ε₂ of the transitions between bands is already over 1 at 0.3 eV, the lowest energy that is looked at, so no onset is given. A clear window, in which it stays under 1 just above the plasmon, is looked for only where the plasmon lies under 5 eV.", "At 633 nm, by axis, ε is −18 + 16i at 3° from a, −15 + 21i along b and −1.5 + 17i nearly perpendicular to the ab plane. Depending on the polarisation, the reflectance runs from 53 to 75%, a contrast of 22 points.", "The absorption of a small sphere of it in water has no strong, clear peak between 0.5 and 5 eV, but rises to 99 μm² per μm³ by 5 eV. The sphere's plasmon needs ε₁ near −3.5 and a small ε₂."]}, "run_times": {"this_property": ["r²SCAN single point with independent-particle optics (9 atoms, 384 k-points, 96-point k-mesh for the optics, 128 bands, k·p interpolation between the k-points): 1.8 min on 4 vCPUs (Intel Xeon)."]}}